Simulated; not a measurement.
{"series": "The residual resistivity of WSi2 (C11b) with vacancies on sites of W", "what_changes": "their number", "about": "These values are gathered from the members' own records, and the series may have further members that aren't given here. A pair of members is compared in the methods that have both. The methods disagree on it if two put it in opposite orders, each by more than any stated margin, and it's otherwise too close to tell if one is within that margin. Signs are counted likewise. A percentage is null where the mean size is within the margin. Agreement between methods doesn't show that they're right.", "quantities": [{"quantity": "the residual resistivity, in µΩ·cm", "methods_and_checks": ["The Kubo–Greenwood formula on plane-wave DFT in VASP, with our own extrapolation from an added scattering rate η to none, in three random supercells of about 200 sites, with their atoms at rest after relaxations by a learned potential and then PBEsol. The cells' scatter leaves a value unsure by several per cent or more, in all the methods alike, so close members' order is unsure. We didn't calculate whether a crystal would hold so much disorder. We compared about 680 of our results with about 3 defects for each 100 sites, in PBEsol, with the dilute limit by another method and program, which they needn't match exactly. In hosts with ample carriers, about 530 defects with no spin gave a median of 0.99 times that limit, with four fifths between 0.78 and 1.22 times, and all between 0.3 and 2.5. Another 70 weak scatterers, whose limit is under 5 µΩ·cm, gave 0.8 to 2.3 times, and 34 that were run with spin 0.2 to 1.9. In semimetals and other hosts with few carriers, 46 gave 0.1 to 3.3 times. That leaves out the cases that we call unresolved and ten whose guests lay in another place, and no larger amount was compared. The functionals share these errors, so their spread is no bound on them. This method narrowly passed its lab check on crystals. r²SCAN (or PBEsol, for three with moments) was off by a factor of 1.32 on average, where our limit for passing is 1.35, against the measured residual resistivities of 21 crystals with 2 to 26% of vacancies or solutes. It gave 0.6 to 1.3 times the measured value, but 3.5 times for one nitride whose perfect crystal is unstable. It put in the right order all ten pairs that differ only in amount, and whose measured values differ by over 20%. None had interstitials or exchanged atoms, and none was of NiAl, TiN, Ru, Mo, Rh or Ir."], "members": [{"member": "3.2 for each 100 of all its sites, which is 10% of its W sites", "note": "In r²SCAN, PBEsol and LDA the cells differ so much that the value is over 15% unsure. In r²SCAN, PBEsol and LDA a higher range of η moves the value by over 20%. In r²SCAN, PBEsol and LDA the cells have so few levels near the Fermi level that the extrapolation is doubtful. Above about 300 µΩ·cm, localisation and the functionals' too small gaps matter, so the true value may be far higher. The perfect crystal has few or slow carriers, which so few k-points sample poorly, so with few or weak defects the value may be off severalfold.", "r²SCAN": 340.0, "PBEsol": 358.0, "LDA": 358.0}, {"member": "5.8 for each 100 of all its sites, which is 17% of its W sites", "note": "In r²SCAN, PBEsol and LDA the cells have so few levels near the Fermi level that the extrapolation is doubtful. Above about 300 µΩ·cm, localisation and the functionals' too small gaps matter, so the true value may be far higher. The perfect crystal has few or slow carriers, which so few k-points sample poorly, so with few or weak defects the value may be off severalfold.", "r²SCAN": 689.0, "PBEsol": 666.0, "LDA": 661.0}, {"member": "12.2 for each 100 of all its sites, which is 37% of its W sites", "note": "In r²SCAN, PBEsol and LDA the cells differ so much that the value is over 15% unsure. Above about 300 µΩ·cm, localisation and the functionals' too small gaps matter, so the true value may be far higher. The perfect crystal has few or slow carriers, which so few k-points sample poorly, so with few or weak defects the value may be off severalfold. In the relaxation up to 15 of a cell's atoms on sites moved by over 0.6 Å, so many of its defects may have changed their form, and the name says only how they began. A cell changed its shape by 3%, which a film's surroundings might not allow.", "r²SCAN": 477.0, "PBEsol": 425.0, "LDA": 419.0}], "agreement": {"margin": 2.0, "all methods": {"on_each_member's_sign": {"agree": 3, "disagree": 0}, "on_each_pair's_order": {"agree": 3, "disagree": 0}}, "PBEsol against r²SCAN": {"on_each_member's_sign": {"agree": 3, "disagree": 0}, "on_each_pair's_order": {"agree": 3, "disagree": 0}, "mean_difference": -19.0, "mean_absolute_difference_as_percent_of_the_mean_size": 6.2, "mean_absolute_difference_in_changes_between_members_as_percent_of_their_mean_size": 20.1}, "LDA against r²SCAN": {"on_each_member's_sign": {"agree": 3, "disagree": 0}, "on_each_pair's_order": {"agree": 3, "disagree": 0}, "mean_difference": -22.7, "mean_absolute_difference_as_percent_of_the_mean_size": 6.9, "mean_absolute_difference_in_changes_between_members_as_percent_of_their_mean_size": 21.8}}}]}